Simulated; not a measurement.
{"formula": "Mg2Cu5Zn5", "space_group": "Pmmm", "property": "plasma frequency and Fermi velocity", "method": {"name": "r²SCAN", "program": "The DFT code and BoltzTraP2 26.3.1", "known_error": "In our tests on 28 metals, its plasma frequencies missed the measured ones by 13% in the median and were mostly too high, most of all in the magnets Fe and FeSn, at 1.7 and 2.6 times the measured."}, "notes": ["BoltzTraP2 interpolated the bands from 1368 irreducible k-points. The sums over the Fermi surface are at 300 K, without spin–orbit coupling. The plasma frequency is Drude's, unscreened. All electrons are taken to have one mean free path λ, which isn't calculated. Correlations that make electrons heavier are left out."], "values": {"plasma_frequency_eV": 6.89, "rms_fermi_velocity_1e5_m_per_s": 8.88, "resistivity_times_mean_free_path_1e-16_ohm_m2": 9.72, "lowest_plasma_frequency_eV": 6.32, "highest_plasma_frequency_eV": 7.76, "resistivity_times_mean_free_path_along_best_axis_1e-16_ohm_m2": 8.29, "resistivity_times_mean_free_path_along_worst_axis_1e-16_ohm_m2": 10.7}, "structure": {"cell": {"a": 4.107, "b": 4.971, "c": 8.533}, "sites": [["Mg", "1a", 0, 0, 0], ["Mg", "1g", 0, 0.5, 0.5], ["Cu", "1d", 0.5, 0, 0.5], ["Cu", "2q", 0, 0, 0.3358], ["Cu", "2r", 0, 0.5, 0.1663], ["Zn", "1f", 0.5, 0.5, 0], ["Zn", "4v", 0.5, 0.2501, 0.2553]], "relaxed_in": "r²SCAN", "starting_structure": "a calculated one from the Alexandria database"}, "ground_state": {"method": "r²SCAN", "program": "dft", "energy_above_hull_meV_per_atom": 59, "magnetic_order": "none"}, "notes_on_the_results": {"notes": ["The plasma frequency is 7.76 eV along a, 6.51 along c and 6.32 along b, with a root mean square of 6.89. On their own k-mesh, these sums have 0.33 states per eV and atom at the Fermi level.", "The resistivity times λ is 8.29 × 10⁻¹⁶ Ω m² along a, 10.6 along c and 10.7 along b, with a harmonic mean of 9.72."]}, "run_times": {"this_property": ["r²SCAN single point with band energies, 8 runs (12 atoms, 252 k-points): from 10 s (bands at 216 k-points) to 56 s (bands at 320 k-points) on 16 vCPUs, summing to 2.7 min.", "BoltzTraP2, band interpolation and Boltzmann transport, 4 runs (12 atoms, 6 bands): from 11 s (90 irreducible k-points) to 23 s (1,368 irreducible k-points) on 4 vCPUs, summing to 62 s.", "Together these used 47 vCPU-minutes."]}}